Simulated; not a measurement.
{"material": "amorphous Si₅₆Al₄₄ oxide", "family": "silicate glasses and oxynitrides", "design": {"base": "Si", "second": "Al", "second_percent": 44, "third": null, "third_percent": 0, "fourth": null, "fourth_percent": 0, "nitrogen": 0}, "nominal_atomic_percent": {"Al": 15.83, "O": 64.03, "Si": 20.14}, "method": "One cell of this glass, which learned potentials quenched from the melt and DFT then relaxed. One cell's values scatter about the glass's. Springs kept the hot anions from pairing. So fast a quench leaves more disorder than a real glass has, and the composition may really crystallise or unmix. VASP then calculated the cells in r²SCAN+rVV10 at one k-point, without spin. A cell counts as relaxed if no force is over 0.15 eV/Å. A learned potential proposes how the ions follow a strain or a field, and directions in which it slides are pinned. That can leave one cell's modulus a fifth too high. The moduli are Voigt's averages, an upper bound. Neighbours are counted within 1.32 times the cation's usual distance to its three nearest anions, and their means are over the cations. The mean bond length averages each kind of bond's median. The formation energy is from the elements' crystals and molecules, whose runs had their own cutoff and k-meshes, with no correction. The electrons' responses are plain r²SCAN's. The spectrum is of independent electrons on a finer mesh, with the empty bands raised by HSE06's shift. Tauc's line is fitted where α is 30,000 to 200,000 per cm, and no gap is given where it ends well below the cells' lowest transitions. The index is at 633 nm, from ε∞ in a finite field, with that spectrum's dispersion.", "check_against_measurements": {"summary": "Against measurements on dense films and bulk glasses of oxides and oxynitrides, this method's mean error, and its root-mean-square error in a change, were: density 1% low and 5% (45 cases); Young's modulus 18% low and 21% (29 cases); index 1% high and 3% (34 cases); dielectric constant κ 3% low and 37% (76 cases); Tauc gap 13% low and 23% (31 cases, and 1 with no value). Over amorphous materials of all sorts, they were 1% high and 2% for 50 bond lengths, and 1% high and 13% for 53 coordination numbers. No formation energy or thermal conductivity was compared.", "properties": {"density": {"bar": "met", "least_change_taken_as_resolved": "12%"}, "Young's modulus": {"bar": "missed, with an error in a change of 21% (23% among films), against a bar of 11% and 64% for predicting no change", "least_change_taken_as_resolved": "26%"}, "refractive index": {"bar": "missed, with an error in a change of 4.1% among films, against a bar of 3.5% and 19% for predicting no change", "least_change_taken_as_resolved": "7%"}, "dielectric constant κ": {"bar": "missed, with an error in a change of 37% (45% among films), against a bar of 15% and 90% for predicting no change", "least_change_taken_as_resolved": "57%"}, "Tauc gap": {"bar": "missed, with an error in a change of 23%, against a bar of 9% and 39% for predicting no change", "least_change_taken_as_resolved": "26%"}, "mean bond length": {"bar": "missed, with an error in a change of 2.7% among films, against a bar of 2% and 22% for predicting no change", "least_change_taken_as_resolved": "4%"}, "mean coordination number": {"bar": "missed, with an error in a change of 13% (15% among films), against a bar of 10% and 69% for predicting no change", "least_change_taken_as_resolved": "17%"}}}, "atoms_in_the_cell": {"Al": 16, "O": 64, "Si": 20}, "density_g_per_cm3": 2.57, "youngs_modulus_gpa": 79.966, "mean_coordination": 4.167, "mean_bond_length_angstrom": 1.699, "formation_energy_ev_per_atom": -2.996, "static_dielectric_constant": 5.25, "refractive_index": 1.549, "tauc_gap_ev": 6.32, "bulk_modulus_gpa": 57.487, "shear_modulus_gpa": 31.529, "electronic_dielectric_constant": 2.37, "hse06_gap_between_levels_at_gamma_ev": 5.581, "failures": [], "structure_from_the_learned_potential": {"cubic_cell_side_angstrom": 10.963, "positions_angstrom": {"Al": [[10.789, 10.345, 9.991], [3.677, 2.585, 8.688], [7.665, 6.853, 2.823], [6.806, 7.698, 5.851], [1.84, 1.364, 10.406], [1.483, 4.031, 3.231], [4.788, 0.799, 4.391], [2.551, 4.348, 0.167], [4.688, 8.316, 8.666], [1.802, 0.988, 3.855], [5.252, 3.068, 6.541], [3.403, 1.9, 1.919], [8.298, 9.99, 9.074], [10.619, 0.262, 7.015], [10.192, 5.518, 10.241], [3.024, 6.459, 1.679]], "O": [[10.816, 4.404, 3.631], [7.016, 10.384, 0.914], [10.21, 3.899, 8.687], [6.308, 4.336, 6.07], [3.806, 5.715, 0.289], [1.831, 2.367, 2.764], [7.223, 3.155, 3.905], [4.497, 2.413, 5.044], [9.133, 10.678, 2.341], [9.138, 9.837, 10.713], [4.773, 0.498, 0.865], [3.817, 4.141, 9.532], [4.005, 8.469, 4.88], [6.307, 7.351, 4.122], [5.316, 9.494, 2.803], [3.47, 0.595, 3.26], [2.499, 4.233, 4.669], [0.197, 0.975, 10.448], [0.986, 4.726, 10.185], [3.319, 9.112, 7.559], [7.179, 3.083, 1.283], [9.893, 8.925, 4.15], [4.212, 7.028, 2.711], [4.821, 6.659, 9.028], [4.721, 10.774, 5.815], [10.849, 6.171, 5.592], [2.142, 4.914, 1.848], [1.132, 9.325, 9.31], [9.826, 10.592, 8.482], [2.457, 10.882, 0.375], [0.253, 6.844, 2.972], [6.219, 4.803, 10.397], [5.508, 8.407, 6.993], [10.664, 1.976, 7.188], [7.028, 5.639, 1.785], [6.871, 1.889, 6.214], [6.985, 0.032, 8.458], [8.189, 2.356, 8.386], [5.483, 2.297, 8.172], [1.246, 4.971, 7.538], [7.543, 9.198, 5.435], [3.548, 0.952, 9.416], [1.811, 2.619, 8.893], [4.56, 9.451, 9.981], [0.612, 10.827, 3.566], [9.687, 8.454, 6.715], [1.113, 10.276, 6.828], [6.155, 0.961, 3.039], [8.897, 3.62, 6.179], [10.096, 6.461, 8.267], [8.809, 6.194, 3.925], [1.369, 7.572, 7.31], [7.768, 6.644, 6.809], [8.106, 8.228, 1.845], [10.512, 6.838, 0.321], [4.78, 2.959, 2.352], [8.057, 8.29, 8.808], [2.731, 2.606, 0.404], [1.947, 7.635, 1.125], [9.467, 10.947, 5.764], [1.997, 1.675, 5.442], [3.522, 3.309, 7.011], [10.865, 9.078, 1.664], [8.772, 4.766, 10.838]], "Si": [[9.124, 9.417, 5.489], [10.379, 5.9, 4.022], [5.819, 10.729, 1.889], [0.893, 3.929, 8.722], [7.361, 4.609, 0.607], [8.835, 7.452, 7.684], [8.453, 9.668, 1.25], [4.927, 8.097, 3.578], [9.468, 2.932, 7.567], [6.342, 2.698, 2.604], [10.432, 9.925, 2.995], [6.915, 1.511, 7.879], [0.398, 7.53, 1.492], [3.86, 10.769, 10.573], [4.792, 5.389, 9.992], [4.334, 9.295, 6.225], [7.462, 3.369, 5.491], [1.583, 9.107, 7.792], [0.411, 6.308, 7.084], [2.928, 2.963, 5.501]]}}, "structure_relaxed_by_dft": {"cubic_cell_side_angstrom": 10.923, "positions_angstrom": {"Al": [[10.723, 10.312, 9.968], [3.672, 2.562, 8.659], [7.598, 6.815, 2.811], [6.781, 7.664, 5.82], [1.832, 1.337, 10.378], [1.453, 4.004, 3.215], [4.793, 0.826, 4.415], [2.56, 4.312, 0.161], [4.713, 8.291, 8.658], [1.808, 0.968, 3.858], [5.23, 3.106, 6.525], [3.414, 1.904, 1.932], [8.256, 9.95, 9.029], [10.597, 0.279, 6.993], [10.156, 5.453, 10.143], [2.994, 6.422, 1.66]], "O": [[10.742, 4.363, 3.613], [6.965, 10.367, 0.928], [10.174, 3.91, 8.687], [6.286, 4.373, 6.041], [3.845, 5.658, 0.331], [1.831, 2.346, 2.769], [7.224, 3.185, 3.886], [4.475, 2.442, 5.038], [9.097, 10.631, 2.336], [9.074, 9.806, 10.668], [4.722, 0.527, 0.908], [3.798, 4.117, 9.509], [3.977, 8.471, 4.906], [6.253, 7.314, 4.108], [5.288, 9.473, 2.827], [3.483, 0.605, 3.283], [2.452, 4.239, 4.659], [0.182, 0.983, 10.414], [1.017, 4.706, 10.127], [3.323, 9.089, 7.588], [7.162, 3.032, 1.261], [9.877, 8.877, 4.127], [4.117, 7.039, 2.732], [4.802, 6.631, 9.008], [4.726, 10.774, 5.848], [10.833, 6.174, 5.528], [2.117, 4.878, 1.832], [1.084, 9.267, 9.291], [9.778, 10.572, 8.445], [2.433, 10.788, 0.349], [0.216, 6.79, 2.887], [6.229, 4.751, 10.321], [5.512, 8.389, 6.987], [10.645, 1.998, 7.184], [6.988, 5.589, 1.766], [6.846, 1.92, 6.184], [6.943, 0.024, 8.403], [8.16, 2.352, 8.365], [5.463, 2.312, 8.142], [1.233, 4.922, 7.468], [7.522, 9.163, 5.396], [3.567, 0.936, 9.387], [1.815, 2.578, 8.859], [4.607, 9.412, 9.984], [0.654, 10.747, 3.515], [9.66, 8.434, 6.692], [1.127, 10.246, 6.819], [6.141, 0.98, 3.064], [8.878, 3.648, 6.176], [10.073, 6.426, 8.208], [8.746, 6.17, 3.919], [1.397, 7.532, 7.274], [7.749, 6.609, 6.768], [8.039, 8.193, 1.842], [10.431, 6.816, 0.226], [4.77, 2.983, 2.361], [8.021, 8.248, 8.777], [2.724, 2.572, 0.414], [1.918, 7.56, 1.025], [9.459, 10.922, 5.729], [1.983, 1.672, 5.442], [3.501, 3.326, 7.001], [10.811, 9.028, 1.61], [8.772, 4.692, 10.808]], "Si": [[9.104, 9.391, 5.455], [10.32, 5.873, 3.98], [5.783, 10.71, 1.917], [0.909, 3.894, 8.675], [7.35, 4.556, 0.591], [8.81, 7.42, 7.651], [8.396, 9.632, 1.245], [4.873, 8.081, 3.592], [9.435, 2.944, 7.558], [6.332, 2.708, 2.604], [10.408, 9.868, 2.957], [6.885, 1.512, 7.843], [0.369, 7.477, 1.405], [3.859, 10.717, 10.55], [4.794, 5.354, 9.964], [4.327, 9.291, 6.248], [7.446, 3.405, 5.472], [1.581, 9.065, 7.784], [0.425, 6.282, 7.025], [2.9, 2.976, 5.494]]}}, "run_times": ["melt and quench on the learned potential PET-MAD-S 1.6 (with VASP's single points, to correct its pressure), 6 runs (100 to 103 atoms): 3,738 to 7,213 s each on 4 vCPUs (AMD EPYC, Intel Xeon).", "r²SCAN+rVV10 relaxation in VASP, 6 runs (100 to 103 atoms): 244 to 468 s each on 16 vCPUs (AMD EPYC).", "r²SCAN response to a field in VASP, 4 runs (100 to 103 atoms): 892 to 1,540 s each on 16 vCPUs (AMD EPYC).", "r²SCAN response to a field in VASP (again, by damped steps, as the Born charges had missed their sum rule), 4 runs (100 to 103 atoms): 1,380 to 2,627 s each on 16 vCPUs (AMD EPYC, Intel Xeon).", "r²SCAN+rVV10 force constants in VASP, 4 runs (100 to 103 atoms): 452 to 737 s each on 16 vCPUs (AMD EPYC).", "r²SCAN+rVV10 elastic constants in VASP, 6 runs (100 to 103 atoms): 549 to 1,084 s each on 16 vCPUs (AMD EPYC, Intel Xeon).", "HSE06 levels in VASP, 4 runs (100 to 103 atoms): 92 to 136 s each on 16 vCPUs (AMD EPYC, Intel Xeon).", "r²SCAN optical spectrum in VASP, 4 runs (100 to 103 atoms): 300 to 641 s each on 16 vCPUs (Intel Xeon)."]}